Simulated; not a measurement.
{"formula": "Sr2Rh3Ir", "space_group": "R-3m", "property": "optical response and colour of a metal", "method": {"name": "r²SCAN", "program": "dft", "known_error": "In our tests on 21 metals, its reflectance near 633 nm missed the measured one by 4 percentage points in the median, but by 19 to 28 in copper, TiN and AuAl₂, and in an earlier test by 38 in VN."}, "notes": ["The spectrum is that of independent particles, without local fields or spin–orbit coupling. The free electrons' damping isn't calculated, but taken as 0.1 eV. The transitions between bands are smeared by 0.1 eV, and their lifetimes, which would smooth peaks and dips, are left out.", "A reflectance is a flat surface's at normal incidence, and the colour is that of its mirror reflection in daylight. They and ε are means over polarisations. The film is free-standing and has that mean ε, and the sunlight is AM1.5G. The sphere is far smaller than the wavelength, and a value for a range is a mean over photon energy.", "These are the figures of the magnetic order that is given, and can change much with that order. The plasma energy and colour can be far off if the moments are false.", "The lowest plasmon is taken as the first energy at which ε₁ rises through zero with an ε₂ under 2, or under 5 if that zero is sharp. The strongest peak of energy loss can lie far higher. Over 8 eV ε₁ often grazes zero, so the plasmon can be many eV wide, and another zero could have counted. Its energy hasn't been tested against measurement.", "The remaining notes are on the crystal's structure and ground state.", "The magnetic orders were compared without spin–orbit coupling, which is strong on Ir, and can change which is lowest."], "caution": "The crystal's structure or ground state is in some doubt; see the notes after the results.", "values": {"unscreened_plasma_energy_of_free_electrons_eV": 4.27, "least_unscreened_plasma_energy_over_polarisations_eV": 4.08, "polarisation_of_plasmon_and_onset": "along c", "lowest_plasmon_eV": 9.41, "interband_onset_eV": null, "reflectance_percent": {"450 nm": 57, "550 nm": 70, "633 nm": 70, "650 nm": 70}, "permittivity_at_633_nm": {"ε1": -15, "ε2": 22}, "interband_ε2": {"0.5 eV": 61, "0.75 eV": 52, "1 eV": 53, "1.25 eV": 47, "1.5 eV": 42, "2 eV": 21, "3 eV": 9.4, "5 eV": 6.2}, "plasmonic_quality_−ε1/ε2_at_633_nm": 0.67, "colour_CIELAB": {"L*": 86, "a*": -3, "b*": 10, "C*": 10}, "sunlight_absorbed_by_an_opaque_piece_percent": 33, "daylight_through_a_10_nm_film_percent": 24, "width_of_hyperbolic_range_eV": 0.0, "absorption_of_a_small_sphere_in_water_um2_per_um3": {"400 to 700 nm": 19, "700 to 1350 nm": 3.2}, "mean_interband_ε2_from_800_to_2500_nm": 50}, "structure": {"cell": {"a": 5.49, "c": 13.092}, "sites": [["Sr", "6c", 0, 0, 0.3744], ["Rh", "9d", 0.5, 0, 0.5], ["Ir", "3a", 0, 0, 0]], "relaxed_in": "r²SCAN", "starting_structure": "a calculated one from the Alexandria database"}, "ground_state": {"method": "r²SCAN", "program": "dft", "energy_above_hull_meV_per_atom": 7, "magnetic_order": "ferromagnetic", "kind_of_order_is_decided_in_this_method": false}, "notes_on_the_results": {"notes": ["The free electrons' plasma energy is 4.27 eV (4.1 across c and 4.6 along c). The plasmon is given for light polarised along c, where the crystal conducts best. That polarisation's ε₁ first rises through zero at 0.90 eV, but with an ε₂ of 55 that is too damped to count as a plasmon. The lowest zero that is sharp, or has little loss, is the plasmon at 9.41 eV.", "For light polarised along c, the ε₂ of the transitions between bands is already over 1 at 0.3 eV, the lowest energy that is looked at, so no onset is given. A clear window, in which it stays under 1 just above the plasmon, is looked for only where the plasmon lies under 5 eV.", "At 633 nm, depending on the polarisation, it reflects 69% across c and 73% along c, a contrast of 4 points.", "The absorption of a small sphere of it in water has no strong, clear peak between 0.5 and 5 eV, but rises to 85 μm² per μm³ by 5 eV. The sphere's plasmon needs ε₁ near −3.5 and a small ε₂.", "The remaining notes are on the crystal's structure and ground state.", "The magnetic order is undecided, since the lowest states are too close to rank with confidence. DFT often gives a metal weak moments that the real one lacks, so this one's may not be real.", "Spin–orbit coupling takes the ground state's largest spin moment from 0.35 to 0.24 μB."]}, "run_times": {"this_property": ["r²SCAN single point with independent-particle optics (6 atoms, 9×9×9 k-mesh, 64 empty bands, spin-polarised): 31 min on 4 vCPUs (AMD EPYC)."]}}